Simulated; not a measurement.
{"formula": "C4H6Cl4N2Zr", "space_group": "P2_1/c", "property": "relaxed structure and formation energy", "method": {"name": "r²SCAN+rVV10", "program": "dft", "known_error": "On molecular and organic crystals with hydrogen in our tests, none with a Hubbard U, it put 14 formation energies 0.1 eV per atom below their measured enthalpies, and made volumes 5% too small, on average. Its competing phases and elements may have used any of our builds. Put on one zero, their energies agreed within 0.13 meV per atom in nine of ten, but about one magnetic run in fifty ended in another state."}, "notes": ["DFT took every step of the relaxation. No distortion of lower symmetry was looked for, except any that an order of spins or orbitals brings, so the crystal may be unstable against one.", "The hull is built from a list of measured and predicted phases of these elements, in the same method. Most of those were relaxed by a learned potential and then loosely by DFT, which in a few left the potential's cell as it was.", "In our tests the cohesive energies of 22 transition metals missed by 0.4 eV per atom on average, and a compound carries its elements' errors in proportion.", "The formation energy leaves out zero-point energy, which matters with so much hydrogen.", "The cohesive energy is relative to free atoms, and not to free molecules.", "An organic compound can lie far above the hull and still keep, since its bonds change only over high barriers.", "The groups are judged by their atoms' distances, and leave out bonds to metals.", "A label such as C1 counts that element's sites, in the structure's order.", "Our list of phases has no other structure of this formula, so none was compared.", "In a crystal of molecules, the gap in r²SCAN+rVV10 was typically 35 to 45% narrower than by G₀W₀ in our tests."], "caution": "Some of these results are doubtful; see the notes after them.", "structure": {"cell": {"a": 5.922, "b": 13.618, "c": 12.838, "beta": 95.96}, "sites": [["Zr", "4e", 0.0701, 0.1328, 0.2476], ["C", "4e", 0.3507, 0.6429, 0.5855], ["C", "4e", 0.377, 0.1023, 0.593], ["C", "4e", 0.4608, 0.5326, 0.8616], ["C", "4e", 0.477, 0.2085, 0.8687], ["N", "4e", 0.33, 0.0239, 0.3264], ["N", "4e", 0.3385, 0.2394, 0.3308], ["H", "4e", 0.2104, 0.6411, 0.6343], ["H", "4e", 0.2148, 0.0656, 0.5723], ["H", "4e", 0.3545, 0.1612, 0.6485], ["H", "4e", 0.422, 0.5694, 0.5801], ["H", "4e", 0.2886, 0.6689, 0.5073], ["H", "4e", 0.4377, 0.134, 0.5229], ["Cl", "4e", 0.0917, 0.6323, 0.085], ["Cl", "4e", 0.1448, 0.7287, 0.8211], ["Cl", "4e", 0.1517, 0.4969, 0.3217], ["Cl", "4e", 0.3102, 0.1335, 0.1065]], "relaxed_in": "r²SCAN+rVV10", "before_relaxation": {"source": "a measured one from the Crystallography Open Database", "space_group": "P2_1/c", "cell": {"a": 6.12, "b": 13.778, "c": 13.444, "beta": 99.23}, "sites": [["Zr", "4e", 0.0787, 0.1422, 0.2387], ["C", "4e", 0.3516, 0.6402, 0.5833], ["C", "4e", 0.3593, 0.087, 0.6017], ["C", "4e", 0.4735, 0.5198, 0.8511], ["C", "4e", 0.4798, 0.2042, 0.8647], ["N", "4e", 0.3427, 0.0333, 0.3148], ["N", "4e", 0.3477, 0.2455, 0.3238], ["H", "4e", 0.1913, 0.6736, 0.5797], ["H", "4e", 0.1999, 0.0515, 0.59], ["H", "4e", 0.3536, 0.1493, 0.6498], ["H", "4e", 0.3548, 0.5722, 0.6233], ["H", "4e", 0.3832, 0.627, 0.5081], ["H", "4e", 0.3996, 0.1102, 0.5301], ["Cl", "4e", 0.0556, 0.6369, 0.1014], ["Cl", "4e", 0.1364, 0.7209, 0.8227], ["Cl", "4e", 0.1413, 0.5102, 0.3322], ["Cl", "4e", 0.3015, 0.1454, 0.1073]]}}, "values": {"formation_energy_eV_per_atom": -0.695, "energy_above_hull_meV_per_atom": 209, "cohesive_energy_eV_per_atom": 4.56, "band_gap_eV": 4.01, "gap_is_direct": true, "least_direct_gap_eV": 4.01, "density_g_per_cm3": 2.03, "volume_Å3_per_atom": 15.14, "magnetic_order": "none", "covalent_groups_of_non_metals_per_formula_unit": {"C2H3N": 2}, "dimensions_of_bonding": 0, "is_polar": false, "nearest_neighbours_Å": {"C–H": 1.09, "C–N": 1.15, "Zr–N": 2.3, "Zr–Cl": 2.39}, "neighbours": {"Zr": "2 N at 2.30 and 2.33 Å and 4 Cl (2 at 2.39, 1 at 2.42 and 1 at 2.44 Å) [ZrN₂Cl₄ octahedron, angles 79 to 103°]", "C1 and C2": "3 H at 1.09 Å and 1 C at 1.43 to 1.44 Å", "C3 and C4": "1 N at 1.15 Å and 1 C at 1.43 to 1.44 Å (N–C–C 179°)", "N1 and N2": "1 C at 1.15 Å and 1 Zr at 2.30 to 2.33 Å (C–N–Zr 177°)", "H1, H2, H3, H4, H5 and H6": "1 C at 1.09 Å", "Cl1, Cl2, Cl3 and Cl4": "1 Zr at 2.39 to 2.44 Å"}, "lowest_mixture_of_other_formulas": [{"formula": "(NH4)2ZrCl6", "space_group": "Fm-3m", "share_of_atoms": 0.5, "formation_energy_eV_per_atom": -1.171, "structure_is_by_analogy": true}, {"formula": "C", "share_of_atoms": 0.235}, {"formula": "NH4Cl", "space_group": "P-43m", "share_of_atoms": 0.176, "formation_energy_eV_per_atom": -0.706, "structure_is_from": "the Materials Project"}, {"formula": "ZrNCl", "space_group": "R-3m", "share_of_atoms": 0.088, "formation_energy_eV_per_atom": -2.19, "structure_is_from": "the Materials Project"}], "energy_above_that_mixture_meV_per_atom": 209}, "measured": ["Measured at an unlisted temperature: a = 6.120 Å, b = 13.778 Å, c = 13.444 Å and β = 99.23° (Guéry et al., European Journal of Solid State and Inorganic Chemistry 26, 289, 1989; COD 2000001). The relaxed volume is 8.0% smaller. In the measured cell, the relaxed fractional coordinates put the farthest atom 0.85 Å from its measured place.", "Measured: volume 16.46 Å³/atom (diffraction)."], "notes_on_the_results": {"notes": ["Its volume ends 8% smaller than in the measured structure from which it began. The calculation leaves out thermal and zero-point expansion.", "The strongest bonds, judged by their lengths, form separate ZrC₄N₂H₆Cl₄ groups, and the shortest contact between those is N–H at 2.71 Å. Between atoms other than H it is C–Cl at 3.27 Å.", "Started from a learned potential's guess instead, DFT ends with 68 of the 68 atoms over 0.15 Å from the places that are given, by up to 1.68 Å for H, in a cell that is strained by up to 4%. That is 43 meV lower for all 68 atoms together.", "The formation energy is relative to ω-Zr (lower in r²SCAN+rVV10 than its usual form), graphite, N₂ molecules, H₂ molecules and Cl₂ molecules.", "No moments survive from a start with parallel spins.", "The band gap is direct, at a point near k = (0.06, 0, 0.06). Here k is in the reciprocal axes of the conventional cell."]}, "run_times": {"relaxation_and_ground_state": ["The learned potential PET-MAD, first guess at the structure, which DFT may not use (68 atoms): 55 s on 4 vCPUs (AMD EPYC).", "r²SCAN+rVV10 single point, 2 runs (68 atoms, 12 k-points, spin-polarised): 24 to 35 s each on 16 vCPUs (Intel Xeon).", "r²SCAN+rVV10 relaxation, 7 runs (68 atoms): from 10 s (12 k-points, 2 steps) to 51 s (12 k-points, 10 steps) on 16 vCPUs, summing to 3.1 min.", "r²SCAN+rVV10 single point with band energies, 3 runs (68 atoms, 12 k-points): from 17 s (bands at 36 k-points) to 35 s (bands at 30 k-points) on 16 vCPUs, summing to 72 s.", "Together these used 89 vCPU-minutes."]}}